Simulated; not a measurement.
{"formula": "Mn4FeCo10Ga5", "space_group": "R-3m", "property": "electric field gradients and quadrupole couplings", "method": {"name": "r²SCAN", "program": "dft", "known_error": "In our tests on 74 crystals, none a known magnet or with a U, 83 quadrupole couplings lay typically 10% from the measured ones, but small ones can be far off, and in four salts with nearly degenerate d orbitals Fe's Mössbauer splittings were mostly 1.6 to 3 times too large."}, "notes": ["The gradients are for atoms at rest. Vzz is the tensor's principal value of largest size. A coupling is the size of eQVzz/h, for the isotope's tabulated quadrupole moment Q (Stone, IAEA, INDC(NDS)-0833, 2021). A site's number counts its element's sites in the structure's order.", "The gradients are those of the magnetic state, whose order, uneven filling of the orbitals or slight distortion can give a site a gradient or an asymmetry that the structure's symmetry forbids. Where it makes a site's atoms differ, the largest is given. An NQR line leaves out the hyperfine field of that order, which would split it.", "The remaining notes are on the crystal's structure and ground state.", "r²SCAN can give a metal moments that are too large, or that the real one lacks, and can choose the wrong order."], "caution": "Some of these results are doubtful; see the notes after them.", "structure": {"cell": {"a": 4.024, "c": 49.353}, "sites": [["Mn", "6c", 0, 0, 0.2012], ["Mn", "6c", 0, 0, 0.3997], ["Fe", "3a", 0, 0, 0], ["Co", "6c", 0, 0, 0.0494], ["Co", "6c", 0, 0, 0.1507], ["Co", "6c", 0, 0, 0.2502], ["Co", "6c", 0, 0, 0.3494], ["Co", "6c", 0, 0, 0.4502], ["Ga", "3b", 0, 0, 0.5], ["Ga", "6c", 0, 0, 0.0996], ["Ga", "6c", 0, 0, 0.2996]], "relaxed_in": "r²SCAN", "starting_structure": "a guess, made by putting other elements into another crystal's structure, and relaxing or resizing it with learned potentials"}, "values": {"sites": {"Mn1": {"Vzz_1e21_V_per_m2": 0.39, "asymmetry": 0.0, "isotope": "55Mn", "quadrupole_coupling_size_MHz": 3.09, "highest_NQR_line_MHz": 0.928}, "Mn2": {"Vzz_1e21_V_per_m2": -0.01}, "Fe": {"Vzz_1e21_V_per_m2": -0.03}, "Co1": {"Vzz_1e21_V_per_m2": 0.53, "asymmetry": 0.0, "isotope": "59Co", "quadrupole_coupling_size_MHz": 5.36, "highest_NQR_line_MHz": 1.15}, "Co2": {"Vzz_1e21_V_per_m2": 1.41, "asymmetry": 0.0, "isotope": "59Co", "quadrupole_coupling_size_MHz": 14.4, "highest_NQR_line_MHz": 3.08}, "Co3": {"Vzz_1e21_V_per_m2": -0.04}, "Co4": {"Vzz_1e21_V_per_m2": -0.49, "asymmetry": 0.0, "isotope": "59Co", "quadrupole_coupling_size_MHz": 4.93, "highest_NQR_line_MHz": 1.06}, "Co5": {"Vzz_1e21_V_per_m2": 0.33, "asymmetry": 0.0, "isotope": "59Co", "quadrupole_coupling_size_MHz": 3.33, "highest_NQR_line_MHz": 0.713}, "Ga1": {"Vzz_1e21_V_per_m2": -0.13, "asymmetry": 0.0, "Vzz_axis": "along c (towards a neighbouring Co)", "isotope": "69Ga", "quadrupole_coupling_size_MHz": 0.549, "highest_NQR_line_MHz": 0.275}, "Ga2": {"Vzz_1e21_V_per_m2": 0.99, "asymmetry": 0.0, "Vzz_axis": "along c (towards a neighbouring Co)", "isotope": "69Ga", "quadrupole_coupling_size_MHz": 4.1, "highest_NQR_line_MHz": 2.05}, "Ga3": {"Vzz_1e21_V_per_m2": -0.48, "asymmetry": 0.0, "Vzz_axis": "along c (towards a neighbouring Co)", "isotope": "69Ga", "quadrupole_coupling_size_MHz": 1.98, "highest_NQR_line_MHz": 0.988}}}, "ground_state": {"method": "r²SCAN", "program": "dft", "energy_above_hull_meV_per_atom": 0, "magnetic_order": "antiferromagnetic", "kind_of_order_is_decided_in_this_method": false}, "notes_on_the_results": {"notes": ["At Ga1, a coarser mesh of k-points changes the gradient by 12%.", "By Löwdin's projections, Ga1's p orbital along the axis of Vzz holds 0.97 electrons, and the two across it 0.97 each on average; Ga2's p orbital along the axis of Vzz holds 0.94 electrons, and the two across it 0.96 each on average; Ga3's p orbital along the axis of Vzz holds 0.97 electrons, and the two across it 0.96 each on average. These counts move charge from anions to cations, so they compare only between sites with like neighbours, and to about 0.03 electron. In our tests an imbalance of under 0.2 electron followed the gradient poorly.", "At Mn1, Mn2, Fe, Co1, Co2, Co3, Co4 and Co5, a coarser mesh of k-points may change the gradient by up to a quarter, or by 0.04 × 10²¹ V/m² where it is small.", "At Mn2 the asymmetry comes out as 0.00, and 55Mn's coupling and highest NQR line as 0.104 and 0.031 MHz. Only Vzz is given as a value, and it shows only that the gradient is near zero, since in a metal so small a one may be mostly the k-mesh's noise.", "At Fe the asymmetry comes out as 0.00. Only Vzz is given as a value, and it shows only that the gradient is near zero, since in a metal so small a one may be mostly the k-mesh's noise.", "At Co3 the asymmetry comes out as 0.00, and 59Co's coupling and highest NQR line as 0.378 and 0.081 MHz. Only Vzz is given as a value, and it shows only that the gradient is near zero, since in a metal so small a one may be mostly the k-mesh's noise.", "The remaining notes are on the crystal's structure and ground state.", "The magnetic order is undecided, since the lowest states are too close to rank with confidence."]}, "run_times": {"this_property": ["r²SCAN single point with electric field gradients, 2 runs (40 atoms, spin-polarised): 1.9 min (100 k-points) and 8.0 min (289 k-points) on 16 vCPUs.", "r²SCAN single point (40 atoms, 625 k-points, spin-polarised): 23 min on 16 vCPUs (Intel Xeon).", "Together these used 8.7 vCPU-hours."]}}